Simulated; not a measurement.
{"film": "amorphous InGaZnO₄ of low density (5.24 g/cm³)", "defect": "one added H", "method": "Plane-wave PAW DFT in VASP 6.6.1, with the potentials In_d, Ga_d_GW, Zn, O and H, at 450 eV, in a periodic amorphous cell of about 72 metal atoms, made self-consistent at the one k-point (¼, ¼, ¼). Each run begins with a rough one in PBEsol, which in a charged cell gives a BRMIX warning, as it starts from neutral atoms. Every run is a single point at a structure that r²SCAN relaxed in our DFT code, in a cell that a learned potential had quenched. A defect's structure is a minimum from a search about one site. It needn't be the lowest there, nor its charge the stable one. The cell has one defect for about 100 O, and a uniform background cancels any charge. Its O are matched to the perfect film's by the least movement, which also names any vacant site, and a distance from the defect is from the nearest of that site and its H. r²SCAN and LAK are meta-GGAs, and HSE06 is a screened hybrid. A quadrupole coupling, as NMR sees it, is C_Q = eQV_zz/h, where V_zz is the largest principal value in size of the electric field gradient at the nucleus, with the atoms at rest and no spin. η is that tensor's asymmetry, from 0 to 1, and near 1 the sign of C_Q means little. Q is 2.85783 for ²H, −25.58 for ¹⁷O, 772 for ¹¹⁵In, 107 for ⁷¹Ga and 122 for ⁶⁷Zn, in mb (Pyykkö, Mol. Phys. 116, 1328, 2018), the last good to 8%. The cores are frozen, so their polarisation is left out. The atoms described are any H, any hydroxyl's O, the nearest metal to any H on metal and, where electrons are trapped, the nearby metal or pair of metals whose spheres gain most s electrons in r²SCAN. Beside an H, those must also match the metals that hold the electrons in our DFT code. If that leaves no O or no metal, the most changed one is added, which is that within 4 Å whose 1s level the defect moves most, up or down. In, Ga and Zn count as bonded to O within 2.65, 2.35 and 2.5 Å, and to H within 2.45, 2.2 and 2.25, and H to O within 1.3.", "film's_making": "The film is modelled by 8 cubic, periodic and stoichiometric cells of 168 atoms, with no surface and no hydrogen of their own. A learned potential cooled each from a melt, at 10 K/ps from 1,900 to 700 K, in a swollen box that it then released, which left it less dense, with wider voids. r²SCAN relaxed the cells to zero pressure, though a cube keeps a shear stress of about 1 GPa, and aged them: it put a vacancy (neutral, and +2) or a proton at each O, or a hydride beside each metal atom, relaxed, undid that and relaxed again, and kept any form that was over 0.04 eV lower with no O–O or metal–metal bond. A wider search can still find lower ones. A sputtered or ALD film isn't made so, and its structure may differ.", "known_errors": "Against PySCF's r²SCAN with all electrons in 11 small molecules, the gradients at In, Ga and Zn were on average 10 to 12% too small with the usual potentials, and 2 to 4% with semicore ones, which free the next s and p shells. With either they were about 4% too small at O, and 3% too large at H. In four cells of amorphous InGaZnO₄, semicore potentials raised In's by 10%, Ga's by 9% and Zn's by 4%. No value here is corrected for that. In five defects' cells with the usual potentials, a cutoff of 600 eV or four k-points moved an element's in r²SCAN by under 1% on average. No larger cell was tried, and no second code has repeated a film.", "lab_check": "Against seven measured couplings of Zn, Ga and O in crystalline oxides and hydroxides, r²SCAN's median miss was 20%, which misses our bar of 15%, LAK's 20% and HSE06's 18%. r²SCAN's were 20 to 26% too small at three Ga, 43% at the one Zn, and up to 17% too large at three O. With semicore potentials, which we tried afterwards, its median miss was 18%. We found none at In or H, or in a film.", "series": "Quadrupole couplings: added H atoms in amorphous InGaZnO₄ of low density (5.24 g/cm³)", "cell": {"name": "cell 4, site 95", "atoms_with_no_defect": "In24 Ga24 Zn24 O96", "side_Å": 13.5, "film's_density_g/cm³": 5.24}, "charge": "−1", "hydrogen_is": "a hydroxyl", "atoms_within_4_Å_of_the_defect_or_described_below,_by_their_numbers_in_this_cell,_xyz_in_Å": "H 168: 0.00 0.00 0.00; O 87: -0.42 -0.85 -0.20; Ga 33: -0.02 -1.09 -2.11; O 145: 0.81 0.60 -2.19; Zn 67: -0.08 -2.22 1.18; O 109: 1.82 1.25 1.23; O 95: 1.70 -1.90 1.68; Ga 29: 2.12 -0.19 2.26; O 119: -3.36 -0.09 -0.07; O 148: -1.72 -0.87 -2.80; O 161: -0.19 -3.04 -1.74; Ga 32: -2.98 -1.26 -1.52; Zn 69: 2.50 -0.24 -2.57; O 105: -1.61 -1.97 2.57; O 118: 3.48 -0.53 -0.94; In 15: 1.47 3.27 0.80; Zn 58: 1.23 2.37 -2.62; In 20: -3.18 -0.95 1.75; O 160: 2.37 2.75 -1.01; O 136: 1.37 -1.69 -3.34; In 23: 3.84 1.25 0.16", "about_this_form": ["In r²SCAN this form's highest filled level lies over the conduction edge or within 0.3 eV of it, so in a larger cell the band may take its electrons.", "Its H is bonded as at charge +1, and metals nearby trap the two further electrons. Except in Ga-rich films with no In, such forms nearly always lie over their site's form at +1 in HSE06, even with the Fermi level at the conduction edge.", "The film doesn't go back once this defect is undone, so its changes include a lasting rearrangement."], "nuclei": [{"nucleus": "²H of atom 168", "is": "a hydroxyl's H", "neighbours_(and_how_many_O_each_metal_has)": "nearest O at 0.968 and 2.41 Å; its O has Ga at 1.96 Å (5 O), Zn at 1.98 Å (4 O)", "C_Q_MHz": {"r²SCAN": 0.292, "LAK": 0.292, "HSE06": 0.293}, "η": {"r²SCAN": 0.06, "LAK": 0.06, "HSE06": 0.06}}, {"nucleus": "¹⁷O of atom 87", "is": "a hydroxyl's O", "neighbours_(and_how_many_O_each_metal_has)": "Ga at 1.96 Å (5 O), Zn at 1.98 Å (4 O); H at 0.968 Å", "from_the_defect_Å": 0.97, "in_the_perfect_film": "Ga at 1.87 Å (5 O), Zn at 1.96 Å (4 O), In at 2.10 Å (5 O)", "moved_from_there_Å": 0.52, "in_the_perfect_film_in_r²SCAN": {"C_Q_MHz": 4.27, "η": 0.32}, "C_Q_MHz": {"r²SCAN": -6.4, "LAK": -6.58, "HSE06": -6.45}, "η": {"r²SCAN": 0.97, "LAK": 0.87, "HSE06": 0.99}}, {"nucleus": "¹¹⁵In of atom 23", "is": "a metal with a share of the trapped electrons", "neighbours": "O at 2.12, 2.29 and 2.41 Å; nearest metal Ga at 3.07 Å", "from_the_defect_Å": 4.04, "in_the_perfect_film": "O at 2.09, 2.10, 2.10, 2.15 and 2.22 Å; nearest metal Zn at 2.93 Å", "moved_from_there_Å": 2.37, "s_electrons_gained_in_r²SCAN": 0.27, "in_the_perfect_film_in_r²SCAN": {"C_Q_MHz": 224, "η": 0.56}, "C_Q_MHz": {"r²SCAN": -295, "LAK": -302, "HSE06": -315}, "η": {"r²SCAN": 0.75, "LAK": 0.72, "HSE06": 0.72}}], "other_atoms_within_4_Å": {"columns": "the atom (and its neighbours), its distance from the defect in Å, C_Q in MHz in the perfect film in r²SCAN, the same here in r²SCAN, LAK and HSE06, and η here in r²SCAN", "rows": ["Ga 33 (5 O) 2.37 11.1 10.5 10.7 11.1 0.90", "O 145 (GaZn2, was InGaZn2) 2.41 -2.52 -4.94 -4.58 -5.12 0.95", "Zn 67 (4 O) 2.52 17.4 20.2 20.4 20.6 0.72", "O 109 (In2Ga) 2.53 5.14 -5.10 -4.66 -5.38 0.78", "O 95 (InGaZn) 3.05 4.36 5.58 5.16 5.79 0.28", "Ga 29 (4 O) 3.10 11.7 -14.7 -14.7 -15.3 0.66", "O 119 (In2Ga) 3.36 3.62 3.85 3.54 3.98 0.81", "O 148 (Ga2Zn) 3.40 5.05 5.26 4.82 5.43 0.43", "O 161 (InGa2) 3.51 4.68 4.68 4.26 4.92 0.38", "Ga 32 (4 O) 3.57 18.2 19.0 18.8 19.8 0.65", "Zn 69 (4 O) 3.59 19.4 22.0 22.2 22.3 0.34", "O 105 (InZn3) 3.61 2.86 -3.23 -3.06 -3.45 0.67", "O 118 (In2Zn) 3.64 4.79 4.66 4.24 4.94 0.70", "In 15 (5 O) 3.67 -155 -140 -139 -149 0.55", "Zn 58 (4 O) 3.74 28.7 33.7 34.2 34.3 0.56", "In 20 (4 O, was 5 O) 3.75 -269 -266 -263 -283 0.58", "O 160 (In2Zn2) 3.77 2.75 2.39 2.18 2.49 0.92", "O 136 (InGaZn2) 3.99 1.73 -1.95 -1.83 -2.00 0.53"]}, "run_times": ["r²SCAN ground state, with core levels and field gradients, in VASP, 2 runs (168 to 169 atoms): 452 to 655 s each on 16 vCPUs (AMD EPYC, Intel Xeon).", "LAK ground state, with core levels and field gradients, in VASP (169 atoms): 1,105 s on 16 vCPUs (AMD EPYC).", "HSE06 ground state, with core levels and field gradients, in VASP (169 atoms): 3,210 s on 16 vCPUs (Intel Xeon)."]}